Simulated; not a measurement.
{"formula": "Rb3TlCl6", "space_group": "P2_1/c", "property": "relaxed structure and formation energy", "method": {"name": "r²SCAN+rVV10", "program": "dft"}, "notes": ["A learned potential took the relaxation's first steps, and DFT finished it. No distortion of lower symmetry was looked for, except any that an order of spins or orbitals brings, so the crystal may be unstable against one.", "The values with spin–orbit coupling rest on a further run, with no atom moved. All the others leave it out.", "The hull is built from a list of measured and predicted phases of these elements, in the same method. Most of those were relaxed by a learned potential and then loosely by DFT, which in a few left the potential's cell as it was.", "Without spin–orbit coupling, which lowers free atoms of Tl, Pb, Bi and Po, the cohesive energy is too high.", "A label such as Rb1 counts that element's sites, in the structure's order.", "The formation energy is relative to bcc Rb, hcp Tl and Cl₂ molecules.", "The gap of a halide in r²SCAN+rVV10 is typically 25 to 35% too narrow, by our tests."], "structure": {"cell": {"a": 13.186, "b": 7.868, "c": 12.403, "beta": 107.83}, "sites": [["Rb", "4e", 0.0952, 0.0486, 0.3588], ["Rb", "4e", 0.316, 0.5642, 0.2623], ["Rb", "4e", 0.3176, 0.0697, 0.1166], ["Tl", "2a", 0, 0, 0], ["Tl", "2d", 0.5, 0, 0.5], ["Cl", "4e", 0.099, 0.2227, 0.6076], ["Cl", "4e", 0.1228, 0.4985, 0.376], ["Cl", "4e", 0.1276, 0.6907, 0.6509], ["Cl", "4e", 0.3464, 0.7012, 0.0064], ["Cl", "4e", 0.348, 0.2086, 0.3932], ["Cl", "4e", 0.4987, 0.6404, 0.8075]], "relaxed_in": "r²SCAN+rVV10", "before_relaxation": {"source": "a measured one from the Crystallography Open Database", "space_group": "P2_1/c", "cell": {"a": 13.193, "b": 7.964, "c": 12.551, "beta": 108}, "sites": [["Rb", "4e", 0.0965, 0.035, 0.3616], ["Rb", "4e", 0.3133, 0.5604, 0.2613], ["Rb", "4e", 0.3208, 0.0659, 0.116], ["Tl", "2a", 0, 0, 0], ["Tl", "2d", 0.5, 0, 0.5], ["Cl", "4e", 0.1017, 0.2293, 0.6043], ["Cl", "4e", 0.1193, 0.5037, 0.3783], ["Cl", "4e", 0.1267, 0.6903, 0.6465], ["Cl", "4e", 0.3485, 0.6946, 0.008], ["Cl", "4e", 0.3504, 0.2046, 0.3926], ["Cl", "4e", 0.4986, 0.6401, 0.8132]]}}, "values": {"formation_energy_eV_per_atom": -1.826, "energy_above_hull_meV_per_atom": 0, "cohesive_energy_eV_per_atom": 3.1, "band_gap_eV": 2.77, "gap_is_direct": true, "least_direct_gap_eV": 2.77, "density_g_per_cm3": 3.65, "volume_Å3_per_atom": 30.63, "magnetic_order": "none", "formation_energy_with_spin_orbit_eV_per_atom": -1.818, "band_gap_with_spin_orbit_eV": 2.78, "least_direct_gap_with_spin_orbit_eV": 2.78, "dimensions_of_bonding": 3, "is_polar": false, "nearest_neighbours_Å": {"Tl–Cl": 2.55, "Rb–Cl": 3.11}, "neighbours": {"Rb1": "9 Cl at 3.32 to 3.80 Å [1 more Cl at 4.34 Å]", "Rb2 and Rb3": "8 Cl at 3.11 to 3.69 Å", "Tl1 and Tl2": "6 Cl at 2.55 to 2.68 Å [TlCl₆ octahedron, angles 85 to 95°]", "Cl1": "1 Tl at 2.68 Å and 5 Rb at 3.28 to 3.69 Å", "Cl2, Cl3, Cl4 and Cl5": "1 Tl at 2.55 to 2.61 Å and 4 Rb at 3.11 to 3.80 Å", "Cl6": "1 Tl at 2.63 Å and 4 Rb (2 at 3.25, 1 at 3.26 and 1 at 3.27 Å)"}, "lowest_mixture_of_other_formulas": [{"formula": "Rb3Tl2Cl9", "space_group": "R-3c", "share_of_atoms": 0.7, "formation_energy_eV_per_atom": -1.59, "structure_is_by_analogy": true}, {"formula": "RbCl", "space_group": "Pm-3m", "share_of_atoms": 0.3, "formation_energy_eV_per_atom": -2.282, "structure_is_from": "the Materials Project"}], "energy_above_that_mixture_meV_per_atom": -29}, "measured": ["Measured at an unlisted temperature: a = 13.193 Å, b = 7.964 Å, c = 12.551 Å and β = 108.00° (Zeitschrift für Kristallographie 205, 129, 1993; COD 8104447). The relaxed volume is 2.3% smaller. In the measured cell, the relaxed fractional coordinates put every atom within 0.12 Å of its measured place.", "Measured: volume 31.35 Å³/atom (diffraction)."], "notes_on_the_results": {"notes": ["The RbCl in the mixture lies 5 meV per atom below its usual form, which is in space group Fm-3m (COD 9009736).", "Learned potentials relaxed some other structures of this formula and put them higher, and DFT didn't calculate them. The nearest is in space group Fm-3m, and is estimated to lie about 90 meV per atom higher.", "The relaxed crystal is itself among the listed phases, one from the Materials Project, and the Materials Project or the COD lists a sample in its space group.", "No moments survive from a start with parallel spins.", "The band gap is direct, at Γ."], "on_the_method": {"known_error": "On compounds with a large volume per atom in our tests, it missed measured formation enthalpies by 0.06 eV per atom and volumes by 1.7% on average. Its competing phases and elements may have used any of our builds. Put on one zero, their energies agreed within 0.13 meV per atom in nine of ten, but about one magnetic run in fifty ended in another state."}}, "run_times": {"relaxation_and_ground_state": ["The learned potential PET-MAD, first guess at the structure, which DFT may not use (40 atoms): 11 s on 4 vCPUs (AMD EPYC).", "r²SCAN+rVV10 single point, 3 runs (40 atoms): from 10 s (9 k-points) to 20 s (36 k-points) on 16 vCPUs (AMD EPYC), summing to 50 s.", "r²SCAN+rVV10 relaxation (40 atoms, 12 k-points, 5 steps): 23 s on 16 vCPUs (AMD EPYC).", "r²SCAN+rVV10 single point with band energies, 2 runs (40 atoms, 12 k-points): 16 s (bands at 11 k-points) and 36 s (bands at 34 k-points) on 16 vCPUs (AMD EPYC).", "r²SCAN+rVV10+SOC single point with band energies (40 atoms, 9 k-points, bands at 10 k-points): 38 s on 16 vCPUs (AMD EPYC).", "Together these used 44 vCPU-minutes."]}}